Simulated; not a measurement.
{"step": "C2H2* → 2 CH*", "face": "Ru(0001)", "about": "Part of a network of reactions for the thermal atomic layer deposition of Ru on itself. The slab was cut from the crystal at rev-vdW-DF2's lattice (a = 2.711, c = 4.276 Å), and is 6.4 Å thick, with its lowest 50% of atoms held. In rev-vdW-DF2's tests of this slab with Cl, CO and an adatom, a finer k-mesh than the energies' moved an energy of adsorption by up to 0.01 eV (0.5%), a wider cell (where the site was the same) by 0.01 eV (0.6%), and more held layers by 0.07 eV (3.3%), where the percentages are of those energies' mean size.", "method": "Plane-wave PAW DFT in our DFT code. rev-vdW-DF2 made the structures and vibrations, from starts that learned potentials proposed, and r²SCAN+rVV10, optB88-vdW and RPBE are single points on those structures. optB88-vdW is close kin to rev-vdW-DF2, so their agreement shows little, and RPBE has no dispersion, so it binds large fragments too weakly. A star marks what is adsorbed. Each fragment is alone in its cell on a clean face, where a film that grows is crowded and rough. Energies are electronic, with no zero-point energy unless they say so. The slab is Ru64, with its lowest 32 atoms held, in a cell of 1.02 nm² by 22.5 Å, with a dipole correction. Its k-mesh is 2×2 shifted for structures and 3×3 shifted for energies, which are extrapolated from a Gaussian smearing of 0.2 eV. Each energy had a search for lower electronic states. rev-vdW-DF2's also tested for a magnet, and the other methods have spin only where it found one. Wavenumbers are with the slab held still, so by the reduced mass the stretch of a bond to one of its atoms is too low, by up to about half where that atom is much the lighter. Reactants and products are each at their lowest found, and apart, from runs that aren't among those timed here. Free molecules and solids were relaxed in rev-vdW-DF2 too, in cells and meshes of their own, and each method has one cutoff for them and the slab. Atoms count as bonded within 1.22 times the sum of their covalent radii plus 0.1 Å, and hollows of different stacking aren't told apart.", "search": "The learned potential PET-MAD began 18 scans and 40 guesses with the bonds half made, and refined the lowest, which it also tried at 24 other places. Another learned potential climbed from 32 copies of the lowest tops. DFT tried 1 of the lowest paths, and a lower one may exist. Moves between sites and conformers are taken to be faster than the step. One calculator jumped between all these structures, which is the likely cause of any warning on its trajectory's energy.", "known_errors": ["Against 15 barriers of small molecules on Ru, Rh, Ir and NiAl, derived from measurements (three are those of functionals that match molecular beams, one of them RPBE), the mean absolute error was 0.41 eV (46% of the mean size) in rev-vdW-DF2, 0.50 (55%) in r²SCAN+rVV10, 0.35 (39%) in optB88-vdW and 0.16 (18%) in RPBE. On average rev-vdW-DF2 put the 7 from the gas 0.56 eV (77%) too low, the 5 splittings on the surface 0.29 eV (31%) too low and the 3 recombinations 0.28 eV (22%) too high. In rev-vdW-DF2, 29 differences between them of over 0.2 eV (0.87 on average) were 58% off, and 86% had the right sign. So rev-vdW-DF2 missed our pass mark (0.2 eV and 25%, with differences under 50% off and 85% right in sign). RPBE met it. Trends between faces are barely tested. No measured case had a halogen, a precursor or a large ligand, or was on Mo or a silicide.", "A random 162 steps were searched again on PET-MAD alone, about three times as hard and from another seed. In rev-vdW-DF2 its top was over 0.1 eV lower (about 14% of a typical barrier) in 24, and that much higher in 11. Only 10 of the lower ones were converged saddles that lead to the products, and those were at most 0.5 eV lower.", "As a test of the program alone, VASP made r²SCAN+rVV10 single points on the same structures for 1099 steps of smaller fragments without spin. Its barriers differed from our DFT code's by a mean 0.004 eV (0.6% of their mean size), and by at most 0.03."], "outcome": "The top is a saddle that was converged on DFT's forces, with a negative curvature along its mode. DFT relaxations from its two sides gave the structures before and after it. Those could stop at 0.05 eV/Å, so either may be a shelf and no true minimum.", "top_above_the_reactants_eV": {"rev-vdW-DF2": 0.8, "r²SCAN+rVV10": 0.82, "optB88-vdW": 0.78, "RPBE": 0.79, "range": "0.04 eV, 5% of their mean size (0.04 eV without RPBE)"}, "top_above_the_free_molecule_eV": {"rev-vdW-DF2": -2.42, "r²SCAN+rVV10": -2.68, "optB88-vdW": -2.23, "RPBE": -1.64, "range": "1.04 eV, 46% of their mean size (0.45 eV without RPBE)", "signs": "agree"}, "reaction_energy_eV": {"rev-vdW-DF2": -0.42, "r²SCAN+rVV10": -0.53, "optB88-vdW": -0.45, "RPBE": -0.38, "range": "0.15 eV, 34% of their mean size (0.11 eV without RPBE)", "signs": "agree"}, "rates": {"about": "By transition-state theory, at kT/h over the highest in free energy of the top and the two sides, with no tunnelling, diffusion or count of equivalent paths. Where two fragments meet, a constant is per site, and is to be multiplied by both coverages. The adsorbate's atoms vibrate harmonically on a rigid slab, with imaginary modes and those under 50 cm⁻¹ raised to that, which understates the entropy of what is loosely bound.", "°C": [200, 300, 400], "forward": {"rev-vdW-DF2_zero_point_change_to_the_top_eV": -0.05, "rev-vdW-DF2_prefactor_over_the_top_at_300_°C_per_s": "5.3e+12", "log10_rate_constant_per_s": {"rev-vdW-DF2": [4.7, 6.2, 7.2], "r²SCAN+rVV10": [4.5, 6.0, 7.0], "optB88-vdW": [5.0, 6.4, 7.3], "RPBE": [4.8, 6.3, 7.3], "range": [0.5, 0.4, 0.3], "range_without_RPBE": [0.5, 0.4, 0.3]}}, "backward": {"rev-vdW-DF2_zero_point_change_to_the_top_eV": 0.01, "rev-vdW-DF2_prefactor_over_the_top_at_300_°C_per_s": "7.1e+12", "log10_rate_constant_per_s": {"rev-vdW-DF2": [-0.2, 2.1, 3.7], "r²SCAN+rVV10": [-1.6, 1.0, 2.7], "optB88-vdW": [-0.4, 2.0, 3.6], "RPBE": [0.3, 2.5, 4.1], "range": [1.9, 1.5, 1.4], "range_without_RPBE": [1.4, 1.1, 1.0]}}, "from_the_gas": {"about": "Of an ideal gas that is trapped at every collision, and then either leaves or takes this step, on 15 sites a nm².", "collisions_per_site_and_s_at_10_Pa": [16000.0, 14000.0, 13000.0], "log10_chance_per_collision": {"rev-vdW-DF2": [0.0, 0.0, 0.0], "r²SCAN+rVV10": [0.0, 0.0, 0.0], "optB88-vdW": [0.0, 0.0, 0.0], "RPBE": [0.0, 0.0, 0.0], "range": [0.0, 0.0, 0.0], "range_without_RPBE": [0.0, 0.0, 0.0]}}}, "in_rev-vdW-DF2": {"apart": {"C2H2*": "C to 3 Ru (×2)", "CH*": "C to 3 Ru"}, "along_the_path": {"before": {"eV_against_the_top_on_the_structures_mesh": -0.81, "parting_C1–C3_Å": 1.43, "bonded": "C to 3 Ru (×2)"}, "top": {"eV_against_the_top_on_the_structures_mesh": 0.0, "parting_C1–C3_Å": 2.09, "bonded": "C to 3 Ru (×2)"}, "after": {"eV_against_the_top_on_the_structures_mesh": -1.03, "parting_C1–C3_Å": 2.89, "bonded": "C to 3 Ru (×2)"}}, "at_the_top": {"bonds_to_the_slab_Å": {"C1–Ru(s)": [1.99, 2.04, 2.09], "C3–Ru(s)": [1.93, 2.01, 2.48]}, "own_bonds_Å": {"C1–H2": 1.1, "C3–H4": 1.1}, "bader_charge_e": -0.79, "bader_charges_e": {"C1": -0.51, "H2": 0.08, "C3": -0.45, "H4": 0.09}, "work_function_eV": {"clean": 5.3, "with_it": 4.97}, "d_band_centre_of_the_bonded_atoms_when_clean_eV": -1.46, "largest_move_of_a_slab_atom_Å": 0.15, "wavenumbers_cm-1": "249i 340 356 432 540 602 687 696 829 878 2988 3023", "structure_Å": "C1 0.00 0.00 1.33; H2 0.03 0.14 2.42; C3 -0.45 -2.04 1.47; H4 -0.39 -2.07 2.57; Ru(s) -1.46 -0.91 0.15; Ru(s) 1.34 -0.96 0.13; Ru(s) -0.07 1.53 0.06; Ru(s) -0.05 -3.30 0.07"}}, "notes": ["No barrier was sought between the gas and its adsorbed state."], "run_times": ["a search for a fragment's poses with the learned potential PET-MAD (68 atoms): 68 s on 16 vCPUs (AMD EPYC).", "a search for a step's saddles with the learned potential PET-MAD (68 atoms): 227 s on 16 vCPUs (AMD EPYC).", "rev-vdW-DF2 search for a saddle and its ends in our DFT code, with the learned potential PET-MAD choosing the steps (68 atoms): 245 s on 16 vCPUs (AMD EPYC).", "rev-vdW-DF2 relaxation of a slab in our DFT code (64 atoms): 29 s on 16 vCPUs (AMD EPYC).", "rev-vdW-DF2 single point on a slab in our DFT code, with a search for lower electronic states, 3 runs (64 to 68 atoms): 16 to 310 s each on 16 vCPUs (AMD EPYC).", "r²SCAN+rVV10 single point on a slab in our DFT code, with a search for lower electronic states, 2 runs (64 to 68 atoms): 116 to 130 s each on 16 vCPUs (AMD EPYC).", "optB88-vdW single point on a slab in our DFT code, with a search for lower electronic states, 2 runs (64 to 68 atoms): 32 to 40 s each on 16 vCPUs (AMD EPYC).", "RPBE single point on a slab in our DFT code, with a search for lower electronic states, 2 runs (64 to 68 atoms): 24 to 36 s each on 16 vCPUs (AMD EPYC).", "searches for saddles and their ends with a learned potential, and not DFT (68 atoms): 17 s on one shared H100.", "rev-vdW-DF2 force constants of an adsorbate by finite differences in our DFT code (68 atoms): 290 s on 16 vCPUs (AMD EPYC)."]}